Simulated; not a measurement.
{"formula": "CsTl2CdCl5", "space_group": "I4/mcm", "property": "lattice thermal conductivity", "of": {"temperature_K": 600}, "method": {"name": "the phonons' Boltzmann equation with three-phonon, four-phonon and isotope scattering, and wave-like tunnelling between branches, on forces from r²SCAN+rVV10", "program": "The DFT code, phono3py 4.13 and FourPhonon 1.3, with our own scripts for the force constants", "known_error": "In our tests near 300 K, some in PBEsol, crystals that were too anharmonic for this method or had imaginary modes came out at 0.3 to 4 times the measured value."}, "notes": ["The crystal is taken as perfectly ordered, and any mixing of its elements on one kind of site, as in a solid solution, would usually lower the conductivity, and greatly if their masses differ widely.", "Wavevectors q are in the reciprocal axes of the conventional cell.", "The vibrations are calculated without spin–orbit coupling, which can shift them with such heavy atoms.", "The remaining notes are on the crystal's structure and ground state.", "Without spin–orbit coupling, the gap in r²SCAN+rVV10 of a halide of Tl or Pb is typically about 10% too narrow."], "caution": "Some of these results are doubtful; see the notes after them.", "structure": {"cell": {"a": 8.457, "c": 15.054}, "sites": [["Cs", "4a", 0, 0, 0.25], ["Tl", "8h", 0.1575, 0.6575, 0], ["Cd", "4b", 0, 0.5, 0.25], ["Cl", "4c", 0, 0, 0], ["Cl", "16l", 0.1595, 0.6595, 0.3537]], "relaxed_in": "r²SCAN+rVV10", "starting_structure": "a calculated one from the Alexandria database"}, "values": {"conductivity_W_per_m_K": null}, "ground_state": {"method": "r²SCAN+rVV10", "program": "dft", "energy_above_hull_meV_per_atom": 29, "magnetic_order": "none"}, "notes_on_the_results": {"notes": ["The conductivity isn't settled, since in displacements as large as thermal motion's at 600 K the cubic forces are 43.0% of the harmonic ones, and we trust force constants of the lattice at rest only up to 30%. The fitted force constants give no imaginary phonon.", "Its phonons' widths are on average 59.5% of their frequencies, counting none as over 100%, where we trust this perturbation theory only up to 8%. Without four-phonon scattering, whose calculated rates are unsure once they are so high, the mean width would be 24.7%. The solution itself came to 0.18 W/(m K), as a mean over directions. That and the figures below may be far off, and count as no values. In our tests, crystals that were too anharmonic mostly came out at 0.4 to 0.9 times their measured conductivities, but CuI at 4 times. The force constants were fitted to the forces in 66 randomly displaced supercells, with Born charges found by perturbation theory with r²SCAN.", "By direction, the solution came to 0.19 W/(m K) in the plane of a and b, and 0.18 along c.", "The heat capacity is 1.37 MJ/(m³ K). In displacements as large as classical thermal motion's, the cubic forces are 43% of the harmonic ones. The strongest bonds set that figure, which says little of a loosely held atom. Over all the modes, most of which carry little heat, the phonons' widths are on average 59.5% of their frequencies, and would be 24.7% without four-phonon scattering. Four-phonon collisions make 53% of the scattering of those that carry the heat.", "Half of the heat is carried by phonons below 20 cm⁻¹, and nine tenths below 96, in a spectrum that reaches 290 and whose widest gap runs from 144 to 247. Half is carried by free paths of over 0.66 nm, in modes that hold 0.65% of the heat capacity. Half is carried by phonons that are faster than 1.1 km/s, and half by those that live longer than 0.65 ps. These medians follow whichever modes still carry the heat, so more scattering can raise them.", "By frequency, in steps of 20 cm⁻¹ from zero, the shares of the heat are 50, 21, 10, 8, 3, 3 and 2%, with 5% above 140. By branch, counted from the lowest at each wavevector, the first 6 carry 4, 10, 14, 31, 1 and 1%, and the other 48 together 39%.", "These are the 8 modes with the largest shares of the heat on this mesh of 490 wavevectors, each with its number of equivalent wavevectors, its frequency, speed and lifetime, and their joint share: branch 4 at q = (0, 0, 1/5), ×2, 11 cm⁻¹, 2.5 km/s, 9.2 ps, 9.5%; branch 4 at q = (1/7, 0, 0), ×4, 14 cm⁻¹, 2.3 km/s, 3.6 ps, 8.9%; branch 4 at q = (1/7, 0, 1/5), ×8, 18 cm⁻¹, 2.2 km/s, 1.5 ps, 5.3%; branch 4 at q = (1/7, 1/7, 0), ×4, 19 cm⁻¹, 2.1 km/s, 2.0 ps, 3.5%; branch 2 at q = (1/7, 0, 1/5), ×8, 10 cm⁻¹, 1.3 km/s, 2.2 ps, 2.6%; branch 2 at q = (1/7, 0, 0), ×4, 9 cm⁻¹, 1.5 km/s, 2.2 ps, 2.4%; branch 3 at q = (2/7, 1/7, 1/5), ×16, 18 cm⁻¹, 1.4 km/s, 1.0 ps, 2.2%; branch 3 at q = (2/7, 1/7, 0), ×8, 19 cm⁻¹, 1.3 km/s, 1.9 ps, 1.8%. The modes nearest Γ also stand for the longer waves that the mesh misses, so their shares, and those of the lowest frequencies, depend on the mesh. The four-phonon rates are sampled at random, so the lifetime and share of a mode that is scattered mostly that way can be far off.", "It would be 28% higher without four-phonon scattering, the same with one isotope of each element, and the same by relaxation times. Tunnelling between modes gives 85% of it, or 0.16 W/(m K), which is left out of the shares of the heat above. Our own correction for the longest sound waves, which phono3py's mesh samples poorly, gives 2% of the conductivity. In grains of 100 nm, whose walls scatter every phonon, it is 0.18 W/(m K), or 100% as much. That includes 0.16 W/(m K) of tunnelling, which was calculated again with the walls' scattering added to the modes' widths. Of the heat in those grains, tunnelling aside, half is carried below 22 cm⁻¹ and nine tenths below 100, and the lowest three branches carry 28%. With tunnelling, the conductivity within such a grain is 0.19 W/(m K) along a, 0.19 along b and 0.17 along c. Tunnelling isn't calculated again for the mean values without four-phonon scattering and with one isotope of each element, but is held at 0.16 W/(m K).", "By the fitted force constants, the lowest optical mode at Γ is 10 cm⁻¹, moving the atoms mostly perpendicular to c, with 100% of its kinetic energy on Tl; and the lowest mode of the waves that double the cell, at the zone-boundary point q = (0, 0, 1), is 11 cm⁻¹, moving the atoms mostly perpendicular to c, with 100% of its kinetic energy on Tl. Under 40 cm⁻¹ the fit can be off by tens of cm⁻¹, and can hide a weak instability. A mode can be low because its atoms are heavy, so these shares needn't show which atom is held most loosely.", "At 600 K its phonons are strongly damped. Heat then also shifts their frequencies, which is left out, and can change the value by a third or more.", "A separate calculation of its harmonic spectrum, by frozen waves, found no imaginary mode at its own wavevectors."]}, "run_times": {"this_property": ["Drawing of randomly displaced supercells: 2 s on 4 vCPUs (AMD EPYC).", "r²SCAN+rVV10 single point, 70 runs: from 5 s (54 atoms, 2 k-points) to 48 s (90 atoms, 4 k-points) on 16 vCPUs, summing to 20 min.", "r²SCAN DFPT permittivity and Born charges with their ground state (18 atoms, 16 k-points, further k-points of its own for the field's response): 8 s on 16 vCPUs (AMD EPYC).", "phono3py and FourPhonon, phonon Boltzmann transport with three-phonon scattering and randomly sampled four-phonon processes, after a fit of force constants to given forces (18 atoms, 490 three-phonon q-points): 3.9 min on 16 vCPUs (AMD EPYC).", "Together these used 6.3 vCPU-hours."]}}